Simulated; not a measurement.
{"formula": "Co(SO4)F", "space_group": "P-1", "property": "altermagnetism and spin splitting", "method": {"name": "r²SCAN+U (U = 2.3 eV on Co)", "program": "dft", "known_error": "Its classing of a given order agreed with a second analysis for all 137 antiferromagnets in our tests, so it is as sure as the calculated order and structure."}, "notes": ["These values belong to the calculated collinear order, which may well not be the real one, and another order would have others.", "The remaining notes are on the crystal's structure and ground state.", "In our tests on oxides, the gap in r²SCAN with a U missed measured ones by 0.5 eV on average, and was about as often too wide as too narrow.", "r²SCAN+U can choose the wrong magnetic order, or give one to a crystal that really has none."], "caution": "The crystal's structure or ground state is in some doubt; see the notes after the results.", "structure": {"cell": {"a": 5.144, "b": 5.161, "c": 7.474, "alpha": 66.29, "beta": 67.67, "gamma": 81.61}, "sites": [["Co", "1a", 0, 0, 0], ["Co", "1g", 0, 0.5, 0.5], ["S", "2i", 0.3328, 0.0806, 0.2503], ["O", "2i", 0.2647, 0.2184, 0.4002], ["O", "2i", 0.1299, 0.1756, 0.1382], ["O", "2i", 0.3814, 0.8361, 0.9018], ["O", "2i", 0.3176, 0.7691, 0.3615], ["F", "2i", 0.0823, 0.3375, 0.749]], "relaxed_in": "r²SCAN+U (U = 2.3 eV on Co)", "starting_structure": "a calculated one from the Open Quantum Materials Database"}, "values": {"is_altermagnet": false, "largest_spin_moment_within_a_sphere_μB": 3.07, "best_other_order_less_best_altermagnet_meV_per_magnetic_atom": -9.2}, "ground_state": {"method": "r²SCAN+U", "program": "dft", "energy_above_hull_meV_per_atom": 32, "magnetic_order": "antiferromagnetic", "kind_of_order_is_decided_in_this_method": false}, "notes_on_the_results": {"notes": ["In the calculated order, spins are opposed in all of the Co1–Co2 pairs at 3.59 Å and in all of the Co1–Co1 pairs at 5.14 Å. An element's sites are numbered as they come in the structure. The real crystal's pattern can be another.", "It isn't an altermagnet, since a translation takes one spin's atoms to the other's, which makes the two spins' bands the same at every k-point. Of the orders that were searched, the best altermagnet lies 9.2 meV per Co higher. That compares the best order of each sort on the structure and k-points of the search's rougher runs, and so leaves out what each gains by relaxing.", "The remaining notes are on the crystal's structure and ground state.", "The crystal's relaxation moved far from the starting structure.", "The crystal's structure is within 0.1 Å of space group C2/c."]}}